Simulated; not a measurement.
{"formula": "NiIrSi", "space_group": "Pnma", "property": "relaxed structure and formation energy", "method": {"name": "r²SCAN", "program": "our DFT code", "known_error": "On alloys and other crystals with few anions or none in our tests, it missed measured formation enthalpies by 0.05 eV per atom and volumes by 1.5% on average. Its competing phases and elements may have used any of our builds. Put on one zero, their energies agreed within 0.13 meV per atom in nine of ten, but about one magnetic run in fifty ended in another state."}, "notes": ["A learned potential took the relaxation's first steps, and DFT finished it. No distortion of lower symmetry was looked for, except any that an order of spins or orbitals brings, so the crystal may be unstable against one.", "The values with spin–orbit coupling rest on a further run, with no atom moved. All the others leave it out. In our tests on six compounds, our DFT code and VASP differed by 0.01 eV per atom on average in the coupling's effect on the formation energy.", "The hull is built from a list of measured and predicted phases of these elements, in the same method. Most of those were relaxed by a learned potential and then loosely by DFT, which in a few left the potential's cell as it was.", "In our tests the cohesive energies of 22 transition metals missed by 0.4 eV per atom on average, and a compound carries its elements' errors in proportion.", "The states at the Fermi level are averaged over about 0.1 eV.", "The formation energy is relative to ferromagnetic fcc Ni, fcc Ir and diamond Si."], "caution": "Some of these results are doubtful; see the notes after them.", "values": {"formation_energy_eV_per_atom": -0.538, "energy_above_hull_meV_per_atom": 44, "cohesive_energy_eV_per_atom": 6.02, "band_gap_eV": 0.0, "states_at_fermi_level_per_eV_per_atom": 0.66, "unenhanced_sommerfeld_coefficient_mJ_per_K2_per_mol_of_atoms": 1.57, "density_g_per_cm3": 12.69, "volume_Å3_per_atom": 12.17, "magnetic_order": "none", "list_of_orders": [{"order": "parallel spins (0.2 μB on Ni)", "energy_meV_per_magnetic_atom": -1.2}, {"order": "no moments", "energy_meV_per_magnetic_atom": 0}], "formation_energy_with_spin_orbit_eV_per_atom": -0.526, "band_gap_with_spin_orbit_eV": 0.0, "states_at_fermi_level_with_spin_orbit_per_eV_per_atom": 0.64, "dimensions_of_bonding": 3, "is_polar": false, "nearest_neighbours_Å": {"Ni–Si": 2.38, "Ir–Si": 2.4}, "neighbours": {"Ni": "5 Si (2 at 2.38, 1 at 2.53 and 2 at 2.71 Å), 2 Ni at 2.62 Å and 6 Ir at 2.65 to 2.78 Å", "Ir": "5 Si at 2.40 to 2.67 Å, 6 Ni at 2.65 to 2.78 Å and 2 Ir at 2.84 Å", "Si": "5 Ni (2 at 2.38, 1 at 2.53 and 2 at 2.71 Å) and 5 Ir at 2.40 to 2.67 Å"}, "shortest_distances_of_other_pairs_Å": {"Si–Si": 3.26}, "lowest_mixture_of_other_formulas": [{"formula": "Ir3Si2", "space_group": "P-3m1", "share_of_atoms": 0.556, "formation_energy_eV_per_atom": -0.68, "structure_is_by_analogy": true}, {"formula": "Ni3Si", "space_group": "Pm-3m", "share_of_atoms": 0.444, "formation_energy_eV_per_atom": -0.437, "structure_is_from": "the Materials Project"}], "energy_above_that_mixture_meV_per_atom": 34}, "structure": {"cell": {"a": 5.099, "b": 3.858, "c": 7.426}, "sites": [["Ni", "4c", 0.0317, 0.25, 0.2094], ["Ir", "4c", 0.1814, 0.25, 0.5651], ["Si", "4c", 0.2011, 0.25, 0.8898]], "relaxed_in": "r²SCAN", "before_relaxation": {"source": "a calculated one from the Alexandria database", "space_group": "Pnma", "cell": {"a": 5.158, "b": 3.905, "c": 7.461}, "sites": [["Ni", "4c", 0.031, 0.25, 0.2089], ["Ir", "4c", 0.1796, 0.25, 0.566], ["Si", "4c", 0.2003, 0.25, 0.8918]]}}, "notes_on_the_results": {"notes": ["The crystal lies 44 meV per atom above another structure of this formula, one from OQMD in space group F-43m. That structure has a formation energy of −0.581 eV per atom and 13.5 Å³ per atom, and is listed with 3 atoms in its primitive cell. On its own mesh of k-points, that structure's gap is zero in r²SCAN.", "The relaxed crystal is itself among the listed phases, one built by analogy with a form of MnIrSi.", "This is the lowest state found from 15 collinear starts. The list's distances and energies, per Ni, are from rougher runs with fewer k-points, on the structure relaxed from parallel spins. The differences below zero are too small for those runs to tell, and the lowest had no final run."]}, "run_times": {"relaxation_and_ground_state": ["The learned potential PET-OMat, first guess at the structure, which DFT may not use (12 atoms): 7 s on 4 vCPUs (Intel Xeon).", "Our DFT code, r²SCAN single point, 10 runs (12 atoms): from 8 s (256 k-points, light settings) to 26 s (600 k-points) on 4 vCPUs, summing to 2.7 min.", "Our DFT code, r²SCAN single point, 14 runs (spin-polarised): from 11 s (12 atoms, 240 k-points, light settings) to 85 s (24 atoms, 128 k-points, light settings) on 16 vCPUs, summing to 7.9 min.", "Our DFT code, r²SCAN relaxation (12 atoms, 280 k-points, 6 steps): 10 s on 16 vCPUs (AMD EPYC).", "Our DFT code, r²SCAN single point with band energies (12 atoms, 320 k-points, bands at 282 k-points): 7 s on 16 vCPUs (AMD EPYC).", "Our DFT code, r²SCAN single point with density of states (12 atoms, 128 k-points, 1,024-point k-mesh for the density of states): 6 s on 16 vCPUs (AMD EPYC).", "Our DFT code, r²SCAN+SOC single point with density of states (12 atoms, 128 k-points, 1,024-point k-mesh for the density of states): 35 s on 16 vCPUs (AMD EPYC).", "Together these used 2.5 vCPU-hours."]}}